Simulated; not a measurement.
{"formula": "AuP2O6", "space_group": "C2/c", "property": "infrared spectrum", "method": {"name": "r²SCAN, from the harmonic vibrations at Γ and the Born charges, with those charges from Berry phases, and with the electronic permittivity in HSE06", "program": "dft", "known_error": "In our tests of r²SCAN on 200 measured infrared and Raman lines of 41 crystals, half of the frequencies were within 1.6% and nine in ten within 7%, soft ones worst, but no intensity was compared with a measurement; none of those tests was on a magnet."}, "notes": ["In our tests HSE06's electronic permittivity was 5% below the measured one in MnO, and 7 to 25% below PBEsol+U's in four oxides.", "By symmetry, the optical modes are 13Ag + 14Bg, seen in Raman spectra alone; and 12Au + 12Bu, seen in infrared spectra alone.", "Only a few kinds of bond are examined in naming a mode's motion, so it may also stretch others.", "The lines are at their harmonic, transverse frequencies. Stability away from Γ wasn't calculated. Intensities are areas, averaged over directions and for a mole of the formula as it's written. A relative one has the largest as 100, and is null where symmetry forbids the line. Brackets give the direction of the field that is absorbed. Only the main shares of the kinetic energy are given.", "The values leave out spin–orbit coupling.", "The remaining notes are on the crystal's structure and ground state.", "r²SCAN can choose the wrong magnetic order, or give one to a crystal that really has none."], "caution": "Some of these results are doubtful; see the notes after them.", "values": {"infrared_active_lines": 24, "strongest_line_cm-1": 1038, "its_intensity_km_per_mol": 2319, "total_intensity_km_per_mol": 7740, "highest_polar_longitudinal_frequency_cm-1": 1310, "lines": [{"frequency_cm-1": 38, "symmetry": "Bg", "relative_intensity": null, "raman_active": true, "kinetic_energy": "Au 67%, O 32%"}, {"frequency_cm-1": 52, "symmetry": "Ag", "relative_intensity": null, "raman_active": true, "kinetic_energy": "Au 46%, O 37%, P 17%"}, {"frequency_cm-1": 77, "symmetry": "Ag", "relative_intensity": null, "raman_active": true, "kinetic_energy": "O 43%, P 30%, Au 27%"}, {"frequency_cm-1": 79, "symmetry": "Bg", "relative_intensity": null, "raman_active": true, "kinetic_energy": "Au 70%, O 21%"}, {"frequency_cm-1": 90, "symmetry": "Bg", "relative_intensity": null, "raman_active": true, "kinetic_energy": "O 64%, Au 26%"}, {"frequency_cm-1": 97, "symmetry": "Bu (⊥ b)", "relative_intensity": 0, "raman_active": false, "kinetic_energy": "Au 39%, O 38%, P 22%"}, {"frequency_cm-1": 107, "symmetry": "Au (∥ b)", "relative_intensity": 0, "raman_active": false, "kinetic_energy": "O 77%, P 16%"}, {"frequency_cm-1": 128, "symmetry": "Bg", "relative_intensity": null, "raman_active": true, "kinetic_energy": "O 72%, P 19%"}, {"frequency_cm-1": 130, "symmetry": "Au (∥ b)", "relative_intensity": 0, "raman_active": false, "kinetic_energy": "O 89%"}, {"frequency_cm-1": 148, "symmetry": "Bu (⊥ b)", "relative_intensity": 2, "raman_active": false, "kinetic_energy": "O 69%, Au 23%"}, {"frequency_cm-1": 156, "symmetry": "Ag", "relative_intensity": null, "raman_active": true, "kinetic_energy": "O 77%, P 21%"}, {"frequency_cm-1": 207, "symmetry": "Bu (⊥ b)", "relative_intensity": 0, "raman_active": false, "kinetic_energy": "O 91%"}, {"frequency_cm-1": 222, "symmetry": "Bg", "relative_intensity": null, "raman_active": true, "kinetic_energy": "O 56%, P 26%, Au 19%"}, {"frequency_cm-1": 226, "symmetry": "Ag", "relative_intensity": null, "raman_active": true, "kinetic_energy": "O 86%"}, {"frequency_cm-1": 226, "symmetry": "Au (∥ b)", "relative_intensity": 2, "raman_active": false, "kinetic_energy": "O 51%, Au 27%, P 22%"}, {"frequency_cm-1": 227, "symmetry": "Bu (⊥ b)", "relative_intensity": 2, "raman_active": false, "kinetic_energy": "O 68%, Au 18%"}, {"frequency_cm-1": 238, "symmetry": "Ag", "relative_intensity": null, "raman_active": true, "kinetic_energy": "O 70%, Au 19%"}, {"frequency_cm-1": 278, "symmetry": "Bu (⊥ b)", "relative_intensity": 1, "raman_active": false, "kinetic_energy": "O 87%"}, {"frequency_cm-1": 317, "symmetry": "Bg", "relative_intensity": null, "raman_active": true, "kinetic_energy": "O 87%"}, {"frequency_cm-1": 345, "symmetry": "Ag", "relative_intensity": null, "raman_active": true, "kinetic_energy": "O 98%"}, {"frequency_cm-1": 355, "symmetry": "Au (∥ b)", "relative_intensity": 2, "raman_active": false, "kinetic_energy": "O 92%"}, {"frequency_cm-1": 366, "symmetry": "Bu (⊥ b)", "relative_intensity": 4, "raman_active": false, "kinetic_energy": "O 91%"}, {"frequency_cm-1": 395, "symmetry": "Ag", "relative_intensity": null, "raman_active": true, "kinetic_energy": "O 83%, P 17%"}, {"frequency_cm-1": 408, "symmetry": "Au (∥ b)", "relative_intensity": 6, "raman_active": false, "kinetic_energy": "O 83%, P 16%"}, {"frequency_cm-1": 409, "symmetry": "Bg", "relative_intensity": null, "raman_active": true, "kinetic_energy": "O 82%, P 18%"}, {"frequency_cm-1": 441, "symmetry": "Bg", "relative_intensity": null, "raman_active": true, "kinetic_energy": "O 92%"}, {"frequency_cm-1": 443, "symmetry": "Au (∥ b)", "relative_intensity": 2, "raman_active": false, "kinetic_energy": "O 87%"}, {"frequency_cm-1": 454, "symmetry": "Bg", "relative_intensity": null, "raman_active": true, "kinetic_energy": "O 76%, P 21%"}, {"frequency_cm-1": 480, "symmetry": "Au (∥ b)", "relative_intensity": 0, "raman_active": false, "kinetic_energy": "O 69%, P 30%"}, {"frequency_cm-1": 484, "symmetry": "Bu (⊥ b)", "relative_intensity": 23, "raman_active": false, "kinetic_energy": "O 52%, P 47%"}, {"frequency_cm-1": 489, "symmetry": "Ag", "relative_intensity": null, "raman_active": true, "kinetic_energy": "O 57%, P 43%"}, {"frequency_cm-1": 581, "symmetry": "Bu (⊥ b)", "relative_intensity": 4, "raman_active": false, "kinetic_energy": "O 73%, P 26%"}, {"frequency_cm-1": 587, "symmetry": "Ag", "relative_intensity": null, "raman_active": true, "kinetic_energy": "O 72%, P 26%"}, {"frequency_cm-1": 588, "symmetry": "Bg", "relative_intensity": null, "raman_active": true, "kinetic_energy": "O 67%, P 33%"}, {"frequency_cm-1": 591, "symmetry": "Au (∥ b)", "relative_intensity": 7, "raman_active": false, "kinetic_energy": "O 69%, P 30%"}, {"frequency_cm-1": 658, "symmetry": "Bu (⊥ b)", "relative_intensity": 6, "raman_active": false, "kinetic_energy": "O 65%, P 35%"}, {"frequency_cm-1": 680, "symmetry": "Ag", "relative_intensity": null, "raman_active": true, "kinetic_energy": "O 65%, P 35%"}, {"frequency_cm-1": 772, "symmetry": "Au (∥ b)", "relative_intensity": 5, "raman_active": false, "kinetic_energy": "P 72%, O 28%", "motion": "stretches P–O"}, {"frequency_cm-1": 773, "symmetry": "Bg", "relative_intensity": null, "raman_active": true, "kinetic_energy": "P 72%, O 28%", "motion": "stretches P–O"}, {"frequency_cm-1": 900, "symmetry": "Bu (⊥ b)", "relative_intensity": 55, "raman_active": false, "kinetic_energy": "O 86%", "motion": "stretches P–O"}, {"frequency_cm-1": 900, "symmetry": "Ag", "relative_intensity": null, "raman_active": true, "kinetic_energy": "O 86%", "motion": "stretches P–O"}, {"frequency_cm-1": 1038, "symmetry": "Au (∥ b)", "relative_intensity": 100, "raman_active": false, "kinetic_energy": "O 71%, P 29%", "motion": "stretches P–O"}, {"frequency_cm-1": 1041, "symmetry": "Bg", "relative_intensity": null, "raman_active": true, "kinetic_energy": "O 69%, P 31%", "motion": "stretches P–O"}, {"frequency_cm-1": 1050, "symmetry": "Bg", "relative_intensity": null, "raman_active": true, "kinetic_energy": "O 100%", "motion": "stretches P–O"}, {"frequency_cm-1": 1050, "symmetry": "Au (∥ b)", "relative_intensity": 4, "raman_active": false, "kinetic_energy": "O 99%", "motion": "stretches P–O"}, {"frequency_cm-1": 1130, "symmetry": "Bu (⊥ b)", "relative_intensity": 6, "raman_active": false, "kinetic_energy": "O 70%, P 30%", "motion": "stretches P–O"}, {"frequency_cm-1": 1161, "symmetry": "Ag", "relative_intensity": null, "raman_active": true, "kinetic_energy": "O 70%, P 30%", "motion": "stretches P–O"}, {"frequency_cm-1": 1173, "symmetry": "Bg", "relative_intensity": null, "raman_active": true, "kinetic_energy": "O 55%, P 45%", "motion": "stretches P–O"}, {"frequency_cm-1": 1184, "symmetry": "Bu (⊥ b)", "relative_intensity": 99, "raman_active": false, "kinetic_energy": "O 56%, P 44%", "motion": "stretches P–O"}, {"frequency_cm-1": 1203, "symmetry": "Ag", "relative_intensity": null, "raman_active": true, "kinetic_energy": "O 56%, P 44%", "motion": "stretches P–O"}, {"frequency_cm-1": 1272, "symmetry": "Au (∥ b)", "relative_intensity": 4, "raman_active": false, "kinetic_energy": "O 58%, P 42%", "motion": "stretches P–O"}]}, "structure": {"cell": {"a": 9.276, "b": 12.212, "c": 4.6, "beta": 96.28}, "sites": [["Au", "4e", 0, 0.2195, 0.25], ["P", "8f", 0.2243, 0.4258, 0.451], ["O", "8f", 0.1163, 0.0946, 0.4956], ["O", "8f", 0.1213, 0.3373, 0.515], ["O", "8f", 0.1838, 0.4658, 0.1233]], "relaxed_in": "r²SCAN", "starting_structure": "a calculated one from the Alexandria database"}, "ground_state": {"method": "r²SCAN", "program": "dft", "energy_above_hull_meV_per_atom": 40, "magnetic_order": "antiferromagnetic"}, "notes_on_the_results": {"notes": ["The second strongest line, at 1184 cm⁻¹, is 99% as strong as the strongest, so a small error could make them change places.", "The Born charges, as means over directions and each element's atoms, are 2.13 for Au, 4.00 for P and −1.69 for O. A line's dipole needn't follow from the mean Born charges, since their principal values run from 0.58 to 3.09 for Au and from −3.62 to −0.77 for O.", "The remaining notes are on the crystal's structure and ground state.", "Without a U, the gap in r²SCAN of a compound with moments on an open d shell can be several times too narrow."]}, "run_times": {"this_property": ["r²SCAN finite-difference Γ-point phonons with their ground state (18 atoms, 96 k-points, spin-polarised): 7.7 min on 16 vCPUs (AMD EPYC).", "r²SCAN single point with Berry-phase polarisation, 28 runs (18 atoms, 200 k-points, spin-polarised): 27 s to 2.4 min each on 16 vCPUs, summing to 18 min.", "HSE06 single point (18 atoms, 36 k-points, spin-polarised): 61 s on 16 vCPUs (AMD EPYC).", "HSE06 DFPT permittivity and Born charges with their ground state (18 atoms, 36 k-points, further k-points of its own for the field's response, spin-polarised): 3.5 min on 32 vCPUs (AMD EPYC).", "Together these used 9.0 vCPU-hours."]}}